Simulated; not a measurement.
{"formula": "Ba2Mn2OSe2F2", "space_group": "I4/mmm", "property": "barrier to an ion's migration", "of": {"ion": "F", "charge": -1, "mechanism": "interstitial", "path": "the easiest"}, "method": {"name": "HSE06 in a supercell, on paths from nudged elastic bands in the learned potential PET-OMat", "program": "The DFT code, with UPET 0.3.1 and ASE 3.30 for the paths", "known_error": "In our tests on 21 barriers of charged defects in insulators, nearly all of them vacancies, HSE06 missed the measured one by 0.16 eV on average and was too low in 17, where r²SCAN missed by 0.13 eV; none of those tests was on a magnet."}, "notes": ["The barrier is the least energy, above the lowest form of one isolated interstitial, at which the hops that were found join into an endless path. The energy to make the interstitial, its binding to other defects, and zero-point motion are left out.", "The potential's own figures, the hops' lengths and the size corrections come from structures that the learned potential PET-OMat relaxed and DFT didn't. The potential was trained on PBE, and has no notion of charge.", "Each energy has its own size correction, for the strain between the defect and its periodic copies, which the potential finds in a cell of 324 atoms.", "HSE06 samples the supercell's whole zone with one special k-point.", "The search follows a limited number of forms and hops, and can miss a lower path.", "Fixed settings of the search for hops, unless a run says otherwise: BFGS relaxes the defect's forms to 0.015 eV/Å or for 150 steps, whichever comes first. Each hop is first relaxed halfway along, in up to 5 of the roomiest ways past the atoms in between. Only hops that may bear on a barrier, and a few more, get a band, by one of those ways. Another way gets one only if its middle lies below that band's top, so a lower way can be missed. A band starts with 5 to 9 images between its ends, and has springs of 1 eV/Å² and the improved tangent. FIRE moves it to 0.3 eV/Å or for 25 steps, and then, with its top image climbing and looser limits for the others, to 0.04 eV/Å or for 80 steps. A band that passes a resting place is split there. A top image that hasn't settled is then moved on its own, by BFGS. A hop is given up if its ends relax to other places, if over 0.12 eV/Å is left on its top image, or if an atom jumps over 2.2 Å between images. In a larger cell BFGS relaxes each form and saddle to 0.01 eV/Å or for 110 steps, with a saddle kept from moving along its unstable mode, or along its band if none is found. It counts as lost there if its fastest atom's distance to one of its 4 nearest neighbours changes by over 0.3 Å. Any band still running 120 minutes into the search is stopped, and so is any relaxation at 180 minutes.", "Fixed settings of the denser bands in PET-OMat: up to 12 hops that still have no saddle, and may decide the easiest path or the barrier that was asked for, get such bands from two starts, and keep the lower. Those have 7 to 35 images between their ends, whatever number the run has set, and springs of 5 eV/Å². FIRE moves them whole for up to 250 steps, and only then do their top images climb, by BFGS. They are given up 220 minutes into the search, and in this potential the search's other two limits on time are 180 minutes longer than usual.", "Fixed settings of DFT's correction of a hop: it takes up to 10 quasi-Newton steps, which start from the potential's force constants and move no atom over 0.2 Å. They end once the next is predicted to change the energy by under 0.02 eV, or 0.06 after the last that is allowed, and that change is added. A saddle whose first forces reach 0.15 eV/Å (rms) is also tested by a step off it, if any step is left. HSE06 takes its own such steps after the semilocal functional's, from that one's geometry and force constants wherever it has settled the cell.", "The remaining notes are on the crystal's structure and ground state.", "r²SCAN can choose the wrong magnetic order, or give one to a crystal that really has none."], "caution": "Some of these results are doubtful; see the notes after them.", "structure": {"cell": {"a": 4.239, "c": 19.886}, "sites": [["Ba", "4e", 0, 0, 0.1715], ["Mn", "4c", 0, 0.5, 0], ["O", "2a", 0, 0, 0], ["Se", "4e", 0, 0, 0.4073], ["F", "4d", 0, 0.5, 0.25]], "relaxed_in": "r²SCAN", "starting_structure": "a calculated one from the Materials Project"}, "values": {"barrier_eV": 0.31, "path_crosses_the_crystal": "in the ab plane", "hops_calculated_in_DFT": [{"between": "form A and form A", "atoms_move_by_Å": [2.34, 2.31], "saddle_above_the_lowest_form_eV": 0.31}, {"between": "form A and form A", "atoms_move_by_Å": [2.32, 2.31], "saddle_above_the_lowest_form_eV": 0.35}], "neighbours_of_the_ion_that_moves_farthest": {"at_the_limiting_saddle": "3 Ba at 2.40 to 2.53 Å and 1 Se at 2.94 Å", "nearest_other_atom_there": "F at 2.44 Å", "nearest_Ba_there_had_they_not_moved": "2.27 to 2.66 Å"}, "size_correction_in_the_barrier_eV": 0.04, "by_the_learned_potential_alone": {"barrier_eV": 0.46, "energies_along_the_limiting_hop_without_size_correction_eV": [0.0, 0.14, 0.35, 0.42, 0.35, 0.15, 0.0], "limiting_hop_bows_by_Å": 0.2}}, "ground_state": {"method": "r²SCAN", "program": "dft", "energy_above_hull_meV_per_atom": 0, "magnetic_order": "antiferromagnetic"}, "notes_on_the_results": {"notes": ["The supercell has 81 atoms and repeats every 12.7 Å, with the crystal's lattice held. The interstitial is made by adding F⁻, against a uniform background charge, so no polaron goes with it. The lattice is r²SCAN's, and HSE06's own could give another barrier. The potential has no notion of charge, so its own energies may be those of another charge.", "As the potential relaxes it, without DFT, the interstitial can rest in several forms. Form A is at (0.50, 0.50, 0.20), with 5 Ba at 2.53 to 2.91 Å, 1 Se at 2.60 Å and 4 F at 2.56 Å. Form B, which is 0.33 eV higher, is at (0.00, 0.50, 0.38), with 1 Mn at 2.12 Å, 2 Ba at 2.45 Å and 2 Se at 2.65 Å. Form C, which is 0.53 eV higher, is at (0.37, 0.37, 0.43), with 2 Mn at 2.16 Å, 1 O at 2.39 Å and 1 Ba at 2.42 Å.", "For comparison, r²SCAN by the DFT code puts the limiting saddle 0.39 eV above the same form of the interstitial, with the same correction for the cell's size, where HSE06 has 0.31.", "The supercell's net moment is 0.0 μB with the interstitial at rest, and 0.0 at the saddle. Each was started from one pattern of spins, and other states of the spins or orbitals, which weren't searched, could shift the barrier.", "On the interstitial and the saddle as r²SCAN had relaxed them, HSE06 found forces of 0.04 and 0.04 eV/Å (rms), for which the change from relaxing, under 0.02 eV, was only estimated.", "Of 29 candidate hops, the potential has a finished band for 20. The search dropped 6 of the 29 beforehand, for lying over about 5 eV halfway or for sliding to another resting place. With no correction for the cell's size, it has the limiting hop's top at 0.42 eV. The lowest hops that this calculation left to the potential are one from form C to form C, of 1.10 Å along a, with its top at 0.49 eV; one from form B to form C, of 1.88 Å, at 0.51 eV; one from form A to form B, of 2.67 Å, at 0.70 eV. Those with no finished band include one from form C to form C, of 4.44 Å along ⟨110⟩, whose roughly relaxed middle lies at 1.69 eV.", "HSE06's barrier was sought only for the easiest path. In the semilocal functional, the easiest path takes 0.39 eV, and joining hops into one network in all three directions takes 1.93 eV, by a calculation that rests partly on structures which only the potential relaxed.", "To the potential this lattice is squeezed, with a mean pressure of 3.6 GPa, which can shift its own values. PET-OMat learned the oxides and fluorides of Mn with a Hubbard U. PET-OMat takes no spins as input, and learned mostly from parallel ones.", "In the supercell the potential has 0.42 eV for the saddle that limits its own easiest path, and on the same structures, with no atom moved, a second potential, MACE-MPA-0, has 0.31 eV.", "The remaining notes are on the crystal's structure and ground state.", "Without a U, the gap in r²SCAN of a compound with moments on an open d shell can be several times too narrow."]}, "run_times": {"this_property": ["PBEsol+U single point (9 atoms, 25 k-points, spin-polarised): 7 s on 4 vCPUs (AMD EPYC).", "HSE06 single point, 2 runs (9 atoms, 49 k-points, spin-polarised): 21 to 25 s each on 16 vCPUs (AMD EPYC).", "HSE06 single point, 3 runs (82 atoms, 1 k-point, spin-polarised, charged cell): 2.2 to 2.5 min each on 32 vCPUs (AMD EPYC), summing to 7.1 min.", "r²SCAN single point (9 atoms, 49 k-points, spin-polarised): 12 s on 4 vCPUs (AMD EPYC).", "r²SCAN single point, 6 runs (82 atoms, 1 k-point, spin-polarised, charged cell): 25 to 31 s each on 16 vCPUs (AMD EPYC), summing to 2.8 min.", "The learned potential PET-OMat, relaxations and nudged elastic bands for an interstitial's hops, then single points of the smaller cell in MACE-MPA-0 (82 atoms, at least 20 paths, minima and saddles relaxed again with 325 atoms): 48 min on 16 vCPUs (Intel Xeon).", "The learned potential PET-OMat, finite-difference Hessian to precondition DFT's steps, 3 runs (82 atoms): 48 to 61 s each on 4 vCPUs (AMD EPYC), summing to 2.8 min.", "Together these used 18 vCPU-hours."]}}